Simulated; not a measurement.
{"formula": "Ba3Hf2Se7", "space_group": "I4/mmm", "property": "shifts of the vibrations at Γ with pressure", "method": {"name": "harmonic modes at Γ, from force constants by displacements in r²SCAN+rVV10, in cells with 2% less and more volume, with the shape and atoms relaxed", "program": "The DFT code, with our own scripts for the modes and their slopes", "known_error": "In our tests on 14 insulators without moments, half of 62 measured slopes, all under 10 cm⁻¹ per GPa, were met within 0.4, and nine in ten within 1.1."}, "notes": ["A Grüneisen parameter is −d ln ν/d ln V, and a slope is that times the frequency over the bulk modulus, both at zero pressure and 0 K.", "Under 50 cm⁻¹ neither a Grüneisen parameter nor a slope counts as a value, since a small error in the forces can change them much.", "In our tests, two codes' Grüneisen parameters differed by up to 0.15 for lines above 170 cm⁻¹, and mostly by up to 0.4 for those from 90 to 150, and none under 90 was compared. For a line near 90 cm⁻¹ that pressure softens fast, they were −5.9 and −4.4.", "Polar modes are taken at their transverse frequencies.", "Wavevectors q are in the reciprocal axes of the conventional cell.", "The values leave out spin–orbit coupling."], "caution": "Some of these results are doubtful; see the notes after them.", "values": {"highest_mode_slope_cm-1_per_GPa": 5.3, "highest_mode_gruneisen_parameter": 1.34, "least_gruneisen_parameter_of_modes_from_50_cm-1": 0.8, "modes": [{"frequency_cm-1": 28, "symmetry": "Eg", "allowed_in": "Raman", "gruneisen_parameter": null, "slope_cm-1_per_GPa": null, "kinetic_energy_and_motion": "Ba 37%, Hf 32%, Se 31%"}, {"frequency_cm-1": 34, "symmetry": "Eu", "allowed_in": "infrared", "gruneisen_parameter": null, "slope_cm-1_per_GPa": null, "kinetic_energy_and_motion": "Ba 86%"}, {"frequency_cm-1": 40, "symmetry": "Eu", "allowed_in": "infrared", "gruneisen_parameter": null, "slope_cm-1_per_GPa": null, "kinetic_energy_and_motion": "Se 60%, Ba 39%"}, {"frequency_cm-1": 50, "symmetry": "Eg", "allowed_in": "Raman", "gruneisen_parameter": null, "slope_cm-1_per_GPa": null, "kinetic_energy_and_motion": "Hf 43%, Se 30%, Ba 27%"}, {"frequency_cm-1": 57, "symmetry": "Eu", "allowed_in": "infrared", "gruneisen_parameter": 1.0, "slope_cm-1_per_GPa": 1.0, "kinetic_energy_and_motion": "Hf 56%, Se 38%"}, {"frequency_cm-1": 65, "symmetry": "A2u", "allowed_in": "infrared", "gruneisen_parameter": 2.3, "slope_cm-1_per_GPa": 2.6, "kinetic_energy_and_motion": "Ba 74%, Hf 23%"}, {"frequency_cm-1": 70, "symmetry": "Eg", "allowed_in": "Raman", "gruneisen_parameter": 1.3, "slope_cm-1_per_GPa": 1.6, "kinetic_energy_and_motion": "Se 86%"}, {"frequency_cm-1": 74, "symmetry": "Eu", "allowed_in": "infrared", "gruneisen_parameter": 2.4, "slope_cm-1_per_GPa": 3.1, "kinetic_energy_and_motion": "Se 62%, Ba 38%"}, {"frequency_cm-1": 76, "symmetry": "B2u", "allowed_in": "neither Raman nor infrared", "gruneisen_parameter": 0.8, "slope_cm-1_per_GPa": 1.0, "kinetic_energy_and_motion": "Se 100%"}, {"frequency_cm-1": 77, "symmetry": "Eg", "allowed_in": "Raman", "gruneisen_parameter": 1.7, "slope_cm-1_per_GPa": 2.2, "kinetic_energy_and_motion": "Se 64%, Ba 35%"}, {"frequency_cm-1": 79, "symmetry": "Eu", "allowed_in": "infrared", "gruneisen_parameter": 0.9, "slope_cm-1_per_GPa": 1.2, "kinetic_energy_and_motion": "Se 100%"}, {"frequency_cm-1": 80, "symmetry": "A1g", "allowed_in": "Raman", "gruneisen_parameter": 2.4, "slope_cm-1_per_GPa": 3.3, "kinetic_energy_and_motion": "Se 58%, Ba 25%, Hf 18%"}, {"frequency_cm-1": 85, "symmetry": "B1g", "allowed_in": "Raman", "gruneisen_parameter": 1.0, "slope_cm-1_per_GPa": 1.5, "kinetic_energy_and_motion": "Se 100%"}, {"frequency_cm-1": 87, "symmetry": "A1g", "allowed_in": "Raman", "gruneisen_parameter": 1.3, "slope_cm-1_per_GPa": 1.9, "kinetic_energy_and_motion": "Ba 50%, Hf 43%"}, {"frequency_cm-1": 91, "symmetry": "A2u", "allowed_in": "infrared", "gruneisen_parameter": 1.1, "slope_cm-1_per_GPa": 1.8, "kinetic_energy_and_motion": "Se 67%, Hf 17%, Ba 16%"}, {"frequency_cm-1": 101, "symmetry": "A2u", "allowed_in": "infrared", "gruneisen_parameter": 1.8, "slope_cm-1_per_GPa": 3.0, "kinetic_energy_and_motion": "Ba 73%, Hf 22%"}, {"frequency_cm-1": 136, "symmetry": "A1g", "allowed_in": "Raman", "gruneisen_parameter": 1.2, "slope_cm-1_per_GPa": 2.8, "kinetic_energy_and_motion": "Se 54%, Ba 25%, Hf 20%"}, {"frequency_cm-1": 186, "symmetry": "A2u", "allowed_in": "infrared", "gruneisen_parameter": 1.98, "slope_cm-1_per_GPa": 6.3, "kinetic_energy_and_motion": "Se 89%; stretches Hf–Se"}, {"frequency_cm-1": 217, "symmetry": "A1g", "allowed_in": "Raman", "gruneisen_parameter": 1.18, "slope_cm-1_per_GPa": 4.4, "kinetic_energy_and_motion": "Se 81%, Hf 19%; stretches Hf–Se"}, {"frequency_cm-1": 229, "symmetry": "Eu", "allowed_in": "infrared", "gruneisen_parameter": 2.25, "slope_cm-1_per_GPa": 8.8, "kinetic_energy_and_motion": "Se 89%; stretches Hf–Se"}, {"frequency_cm-1": 230, "symmetry": "Eg", "allowed_in": "Raman", "gruneisen_parameter": 2.28, "slope_cm-1_per_GPa": 9.0, "kinetic_energy_and_motion": "Se 88%; stretches Hf–Se"}, {"frequency_cm-1": 232, "symmetry": "A2u", "allowed_in": "infrared", "gruneisen_parameter": 1.34, "slope_cm-1_per_GPa": 5.3, "kinetic_energy_and_motion": "Se 95%; stretches Hf–Se"}], "bulk_modulus_GPa": 58, "percent_change_of_axes_for_1_percent_of_volume": {"a": 0.32, "c": 0.36}}, "structure": {"cell": {"a": 5.172, "c": 26.568}, "sites": [["Ba", "2a", 0, 0, 0], ["Ba", "4e", 0, 0, 0.1804], ["Hf", "4e", 0, 0, 0.3991], ["Se", "2b", 0, 0, 0.5], ["Se", "4e", 0, 0, 0.3008], ["Se", "8g", 0, 0.5, 0.0958]], "relaxed_in": "r²SCAN+rVV10", "starting_structure": "a calculated one from the Alexandria database"}, "ground_state": {"method": "r²SCAN+rVV10", "program": "dft", "energy_above_hull_meV_per_atom": 50, "magnetic_order": "none"}, "notes_on_the_results": {"notes": ["Its harmonic spectrum, by frozen waves, has a mode of 47i cm⁻¹ at q = (1/2, 1/2, 0), so the crystal may distort at 0 K, and all of this is for the undistorted structure.", "The remaining notes are on the crystal's structure and ground state.", "At its size, the gap in r²SCAN+rVV10 is typically 20 to 40% too narrow, by our tests, and can be under half the real one."]}, "run_times": {"this_property": ["r²SCAN+rVV10 relaxation in a fixed cell, 5 runs (12 atoms, 100 k-points): from 12 s (3 steps) to 21 s (5 steps) on 16 vCPUs (AMD EPYC), summing to 79 s.", "r²SCAN+rVV10 finite-difference Γ-point phonons with their ground state, 4 runs (12 atoms): from 46 s (72 k-points) to 4.5 min (256 k-points) on 16 vCPUs, summing to 11 min.", "Together these used 3.4 vCPU-hours."]}}